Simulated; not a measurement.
{"formula": "K4Ge2O[B4O8(OH)]2", "space_group": "C2/c", "property": "refractive index and optical absorption", "method": {"name": "r²SCAN by independent particles, moved to HSE06's gap, without excitons, local fields, phonons or spin–orbit coupling", "program": "dft", "known_error": "In our tests on 54 crystals with direct gaps over 1.2 eV, it missed the refractive index measured below the gap by 3% on average, while Abbe numbers were about a quarter too high, and absorption near the edge was often only half the measured."}, "notes": ["The onsets share the error of HSE06's gap. In our tests on 19 crystals other than halides to which it gave over 6 eV, HSE06 missed the measured gap, mostly an edge of absorption, by 0.65 eV on average, and was usually too narrow.", "The remaining notes are on the crystal's structure and ground state.", "The gap in r²SCAN is typically 20 to 30% too narrow, by our tests."], "structure": {"cell": {"a": 12.112, "b": 6.809, "c": 19.9, "beta": 92.91}, "sites": [["K", "8f", 0.1338, 0.0884, 0.4867], ["K", "8f", 0.1394, 0.3285, 0.2978], ["Ge", "8f", 0.0233, 0.1427, 0.6746], ["H", "8f", 0.1015, 0.4314, 0.9264], ["B", "8f", 0.1072, 0.2016, 0.1143], ["B", "8f", 0.1183, 0.4575, 0.0271], ["B", "8f", 0.1505, 0.4707, 0.6461], ["B", "8f", 0.2042, 0.2248, 0.8502], ["O", "4e", 0, 0.9836, 0.25], ["O", "8f", 0.0296, 0.0362, 0.113], ["O", "8f", 0.0776, 0.3645, 0.1563], ["O", "8f", 0.0944, 0.2859, 0.8496], ["O", "8f", 0.1086, 0.2639, 0.0416], ["O", "8f", 0.1169, 0.473, 0.462], ["O", "8f", 0.1318, 0.3055, 0.6913], ["O", "8f", 0.1392, 0.4013, 0.575], ["O", "8f", 0.2199, 0.1314, 0.1361], ["O", "8f", 0.2306, 0.0326, 0.8412]], "relaxed_in": "r²SCAN", "starting_structure": "a calculated one from the Materials Project"}, "values": {"refractive_index_at_long_wavelengths": 1.57, "electronic_permittivity": 2.45, "refractive_index_at_589_nm": 1.58, "refractive_index_at_589_nm_by_polarisation": {"at 30° from a": 1.56, "at 32° from c": 1.58, "along b": 1.6}, "birefringence_at_long_wavelengths": 0.038, "birefringence_at_589_nm": 0.039, "abbe_number": 77, "onset_of_direct_absorption_at_1_per_μm_eV": 6.56, "onset_above_band_gap_eV": 0.32, "onset_of_direct_absorption_at_10_per_μm_eV": 7.73, "direct_absorption_at_589_nm_per_μm": 0, "efficiency_of_an_ideal_solar_cell_0.5_μm_thick_by_direct_absorption_percent": 0.0}, "ground_state": {"method": "r²SCAN", "program": "dft", "energy_above_hull_meV_per_atom": 0, "magnetic_order": "none"}, "notes_on_the_results": {"notes": ["Every transition is moved up by 1.23 eV, which makes the least direct gap 6.25 eV, as in HSE06. That is also its band gap, to within 0.02 eV.", "The transition across r²SCAN's least direct gap, at Γ, is weak: its Kane energy 2|p|²/m is 0.31 eV, as a mean over polarisations. That is summed over the 2 transitions within about 0.03 eV of the lowest. The first transition at that point whose mean Kane energy is 1 eV or more lies 1.07 eV higher.", "Direct absorption that is under 1 per μm, but can still matter in a thick piece, begins at the least direct gap of 6.25 eV.", "Some polarisation reaches 1 per μm at 6.29 eV, and at 7.30 eV all of them do, a spread of 1.01 eV. The first polarisation lies at 38° from a and the last along b, 90° apart. In between, the strongest absorption falls back to 0.46 per μm, at 7.11 eV.", "Up to 13 eV, the mean ε₂, smoothed by 0.1 eV, has a peak of 2.1 at 10.6 eV."]}, "run_times": {"this_property": ["HSE06 single point with band energies (70 atoms, 9 k-points, bands at 5 k-points): 33 s on 32 vCPUs (AMD EPYC).", "r²SCAN single point with independent-particle optics (70 atoms, 24 k-points, 12-point k-mesh for the optics, 390 bands, k·p interpolation between the k-points): 58 s on 16 vCPUs (AMD EPYC).", "r²SCAN single point with independent-particle optics (70 atoms, 24 k-points, 1 k-point for the optics, 121 empty bands): 36 s on 16 vCPUs (AMD EPYC).", "Together these used 43 vCPU-minutes."]}}